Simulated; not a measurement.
{"formula": "ScAlO3", "space_group": "Pnma", "property": "the elastic constants, and the bulk, shear and Young's moduli", "method": {"name": "small strains, starting from the crystal as relaxed in revPBE+D3", "program": "our DFT code", "run_in": "revPBE+D3", "as_run": ["Our DFT code strained the relaxed crystal, in revPBE+D3."], "in_general": "The cell is strained slightly along each independent direction, its atoms are relaxed, and the elastic constants are read from the stresses, in the ground state's own method and magnetic order. The moduli are Hill's means for a dense polycrystal at 0 K. They say how a perfect crystal gives at first, and nothing of when it yields or breaks. Our DFT code, VASP or ABINIT gives the forces and stresses, and our own scripts fit the constants to them. Outside our DFT code they also relax the atoms, and they correct VASP's stress for its cutoff."}, "notes": ["Our DFT code strained the relaxed crystal, in revPBE+D3."], "values": {"bulk_modulus_in_GPa": 213, "shear_modulus_in_GPa": 125, "Young's_modulus_in_GPa": 314}, "structure": {"cell": {"a": 5.229, "b": 7.221, "c": 4.929}, "sites": [["Sc", "4c", 0.0697, 0.25, 0.4781], ["Al", "4a", 0, 0, 0], ["O", "4c", 0.4554, 0.25, 0.6222], ["O", "8d", 0.194, 0.5621, 0.6902]], "relaxed_in": "revPBE+D3", "starting_structure": "a measured one from the Crystallography Open Database"}, "notes_on_the_results": {"notes": ["Elastic constants in GPa (atoms relaxed under strains of about 1%, x along a and y in the plane of a and b): C₁₁ = 435, C₁₂ = 146, C₁₃ = 132, C₂₂ = 309, C₂₃ = 128, C₃₃ = 383, C₄₄ = 121, C₅₅ = 116, C₆₆ = 158.", "A polycrystal, by Hill's mean: bulk modulus 213 GPa, shear modulus 125 GPa, Young's modulus 314 GPa, Poisson's ratio 0.25."]}, "run_times": {"this_calculation": ["Our DFT code, revPBE+D3 relaxation in a fixed cell for the elastic constants, 6 runs (20 atoms, 96 k-points): from 7 s to 18 s (both of those: 5 steps) on 16 vCPUs, summing to 78 s.", "Our DFT code, revPBE+D3 relaxation in a fixed cell for the elastic constants (20 atoms, 96 k-points, 1 step): 6 s on 4 vCPUs (AMD EPYC).", "Together these used 21 vCPU-minutes."]}}